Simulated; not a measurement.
{"formula": "RhAsS4", "space_group": "C2/m", "property": "Bader charges", "method": {"name": "r²SCAN+rVV10, with Bader's analysis of the density", "program": "our DFT code", "known_error": "In our tests on over 100 crystals, our DFT code's and VASP's mean charges of an element differed by 0.01 e in the median, and by about 0.3 e at most, in perchlorates, where our DFT code's match a calculation with all the electrons."}, "notes": ["Sites are numbered by element in the order of the structure's list, and are given only where an element's atoms differ by 0.05 e or more.", "A Bader charge is not an oxidation state: in a salt it's usually smaller, and in an alloy it also counts how the atoms share the space.", "Our own script averages the atoms' charges, and gives any maximum of the density on a bond between two like atoms of a non-metal or metalloid to those atoms."], "caution": "The crystal's structure or ground state is in some doubt; see the notes after the results.", "values": {"mean_charges_e": {"Rh": 0.64, "As": 1.1, "S": -0.44}, "charges_of_unlike_sites_e": {"S1": -0.47, "S2": -0.4}, "mean_basin_volumes_Å3": {"Rh": 13.4, "As": 12.3, "S": 22.4}}, "structure": {"cell": {"a": 11.472, "b": 3.446, "c": 5.951, "beta": 101.15}, "sites": [["Rh", "2a", 0, 0, 0], ["As", "2d", 0, 0.5, 0.5], ["S", "4i", 0.1193, 0, 0.3686], ["S", "4i", 0.3878, 0, 0.1262]], "relaxed_in": "r²SCAN+rVV10", "starting_structure": "a calculated one from the Alexandria database"}, "ground_state": {"method": "r²SCAN+rVV10", "program": "our DFT code", "energy_above_hull_meV_per_atom": 28, "magnetic_order": "none"}, "notes_on_the_results": {"notes": ["The remaining notes are on the crystal's structure and ground state.", "At its size, the gap in r²SCAN+rVV10 is typically 20 to 40% too narrow, by our tests, and can be under half the real one."]}, "run_times": {"this_property": ["Our DFT code, r²SCAN+rVV10 single point with Bader charges (6 atoms, 384 k-points): 21 s on 4 vCPUs (AMD EPYC)."]}}